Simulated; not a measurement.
{"reaction": "GeH3F → GeH2 + HF", "what": "Reductive elimination of H–F from fluorogermane, in the gas", "about": "Each species is calculated as one uncharged molecule in vacuum, in its lowest form found, whatever its form in a real solid, liquid or vapour. Molecules are chosen to fill series, and some have never been made.", "series": ["Reductive elimination of H–F from MH3F, in the gas", "Reductive elimination of H–X from GeH3X, in the gas"], "method": {"program": "The DFT code, in Gaussian basis sets, with all electrons and scalar relativity (X2C).", "structures": "Shapes, conformers and spins were searched with the learned potential OrbMol-v2. The lowest few of each spin were then relaxed in PBE0-D3(BJ), which also gave the harmonic vibrations. That used x2c-TZVPPall on C and H, and the energies' basis on other atoms.", "energies": "Single points on those structures, each with a search for lower electronic states, in x2c-TZVPPall (quadruple zeta from K on) with added diffuse functions, and with no counterpoise correction. Open shells are unrestricted, and so is a singlet where that lowers it. Each species has the spin that is lowest in ωB97M-V, which is the main method. ωB97M(2) is a double hybrid.", "CCSD(T)": "On restricted Hartree–Fock orbitals, in x2c-TZVPPall, plus MP2's change on going to x2c-QZVPPall with added diffuse functions. Hf to Hg instead have cc-pwCVTZ-PP and cc-pwCVQZ-PP, with core potentials. The valence is correlated, with any shells just under it, and the rest is frozen. It isn't extrapolated to a complete basis.", "thermal_terms": "An ideal gas at 1 bar, of rigid rotors with PBE0-D3(BJ)'s unscaled harmonic vibrations. The entropy of modes under about 100 cm⁻¹ is damped by Grimme's formula. Only one conformer counts, so entropies and free energies of floppy molecules are rough. All the methods share these terms, and the spin–orbit shift.", "charges_and_bond_orders": "Intrinsic charges and spin populations come from the DFT code's own form of intrinsic atomic orbitals, and bond orders are Wiberg–Mayer indices in similar orbitals.", "spin_orbit_coupling": "Only degenerate radicals' first-order lowering is counted, from their PBE0 orbitals, or for a free atom from the DFT code's built-in PBE atom."}, "check_against_measurements": "This reaction counts as unchecked, as the check had too few cases like it. On 16 measured enthalpies of reductive elimination (of H2, CH4, SiH4 or a halogen, mostly from groups 13 and 14), ωB97M-V is off by a mean of 11 kJ/mol (3.7%), and passes the marks that were set beforehand.", "check_of_the_search": "Of 139 random reactions that were searched again, with 2.5 times the effort and other random starts, 0 of 263 species and 2 of 32 saddles came out over 4 kJ/mol lower. The largest fall in a barrier was 41 kJ/mol (13%). The reaction enthalpies moved by a mean of 0.1 kJ/mol (0.04%). That leaves out 1 whose repeat hadn't ended.", "products_less_reactants": {"enthalpy_at_298_K_kJ_per_mol": {"ωB97M-V": 194.2, "PBE0-D3(BJ)": 202.1, "r²SCAN-D4": 218.7, "ωB97M(2)": 204.9, "CCSD(T)": 193.8}, "agreement": "The 5 values agree on its sign. They span 25 kJ/mol, or 13% of ωB97M-V's.", "its_parts_kJ_per_mol": {"ωB97M-V electronic energy": 200.2, "spin–orbit shift": 0.0, "PBE0-D3(BJ) zero-point energy": -13.3, "heating to 298 K": 7.3}, "PBE0-D3(BJ)_entropy_at_298_K_J_per_mol_K": 142, "ωB97M-V_Gibbs_energy_at_1_bar_kJ_per_mol": {"298 K": 152, "500 K": 123, "700 K": 94}, "D3(BJ)_dispersion's_part_of_PBE0's_value_kJ_per_mol": 1.9}, "barrier": {"path": "One step, in the reactant's spin, in which a hydrogen moves from the centre to the ligand, which leaves. No other mechanism was searched, and one may be faster.", "search": "It's the lowest found in 16 tries with the learned potential OrbMol-v2, refined in PBE0-D3(BJ). It was followed downhill to both sides in PBE0-D3(BJ) too.", "check_against_measurements": "This reaction counts as unchecked, as the check had too few cases like it. A check on 9 measured activation energies (of β-hydride elimination from alkyls of B, Al and Ga, and of the decay of SiH4, Si2H6 and GeH4) missed its marks, as only 5 gave a saddle in PBE0. With ωB97M-V added for such saddles, 9 of the same cases give one, and ωB97M-V is off by a mean of 10 kJ/mol (6.3%), and most on Si2H6, whose saddle lies under its products. Its changes between like molecules are 83% off, and too few are clear for a verdict.", "from_the_separate_reactants_to_the_saddle_without_tunnelling": {"enthalpy_at_298_K_kJ_per_mol": {"ωB97M-V": 251.6, "PBE0-D3(BJ)": 244.7, "r²SCAN-D4": 238.5, "ωB97M(2)": 260.2, "CCSD(T)": 258.2}, "agreement": "The 5 values agree on its sign. They span 22 kJ/mol, or 9% of ωB97M-V's.", "its_parts_kJ_per_mol": {"ωB97M-V electronic energy": 262.0, "spin–orbit shift": 0.0, "PBE0-D3(BJ) zero-point energy": -10.9, "heating to 298 K": 0.6}, "PBE0-D3(BJ)_entropy_at_298_K_J_per_mol_K": 14, "ωB97M-V_Gibbs_energy_at_1_bar_kJ_per_mol": {"298 K": 247, "500 K": 245, "700 K": 242}, "D3(BJ)_dispersion's_part_of_PBE0's_value_kJ_per_mol": 0.0}, "saddle_in_PBE0-D3(BJ)": {"imaginary_wavenumber_cm⁻¹": 1362, "breaking": [{"bond": "Ge–H", "length_Å": 1.633, "order": 0.66}, {"bond": "Ge–F", "length_Å": 2.042, "order": 0.52}], "forming": [{"bond": "F–H", "length_Å": 1.255, "order": 0.27}], "moving_hydrogen's_intrinsic_charge_e": 0.25, "centre's_intrinsic_charge_e": 0.43, "atoms_Å": "Ge 0.000 0.000 0.000; H -0.538 -1.279 -0.675; H -0.859 1.130 -0.607; H 1.586 0.201 0.336; F 1.816 0.267 -0.896"}}, "rates": {"method": "Transition-state theory for this one path, with no tunnelling or recrossing. It's capped where the step or its reverse would outrun the collisions of hard spheres 5 Å across. It's the forward rate alone, in the high-pressure limit, so a small molecule at a reactor's pressure can be far slower, and a surface far faster. The rates aren't checked against measurements, and an error of 10 kJ/mol changes one 8-fold at 300 °C. The methods share their entropies, whose error can be tenfold too, and isn't in the spread.", "200 °C": {"log10_of_the_rate_per_s": {"ωB97M-V": -14.0, "PBE0-D3(BJ)": -13.3, "r²SCAN-D4": -12.6, "ωB97M(2)": -15.0, "CCSD(T)": -14.8}, "spread_across_methods_in_powers_of_ten": 2.4, "in_ωB97M-V": {"set_by": "the saddle", "ΔH_kJ_per_mol": 252, "log10_of_the_prefactor_of_exp(−ΔH/RT)_per_s": 13.7}}, "300 °C": {"log10_of_the_rate_per_s": {"ωB97M-V": -9.1, "PBE0-D3(BJ)": -8.5, "r²SCAN-D4": -7.9, "ωB97M(2)": -9.9, "CCSD(T)": -9.7}, "spread_across_methods_in_powers_of_ten": 2.0, "in_ωB97M-V": {"set_by": "the saddle", "ΔH_kJ_per_mol": 251, "log10_of_the_prefactor_of_exp(−ΔH/RT)_per_s": 13.8}}, "400 °C": {"log10_of_the_rate_per_s": {"ωB97M-V": -5.6, "PBE0-D3(BJ)": -5.1, "r²SCAN-D4": -4.6, "ωB97M(2)": -6.3, "CCSD(T)": -6.2}, "spread_across_methods_in_powers_of_ten": 1.7, "in_ωB97M-V": {"set_by": "the saddle", "ΔH_kJ_per_mol": 251, "log10_of_the_prefactor_of_exp(−ΔH/RT)_per_s": 13.8}}}, "species": [{"species": "GeH3F", "name": "fluorogermane", "formula": "H3FGe", "spin": "singlet", "starts_relaxed": {"by the learned potential": 16, "by DFT, until clearly higher": 3}, "in_PBE0-D3(BJ)": {"bonds_to_the_centre": [{"ligand": "H", "count": 3, "distances_Å": {"Ge–H": 1.524}, "bond_order": 0.94, "relaxed_force_constant_N_per_m": 276, "ligand's_intrinsic_charge_e": -0.1}, {"ligand": "F", "count": 1, "distances_Å": {"Ge–F": 1.739}, "bond_order": 0.66, "relaxed_force_constant_N_per_m": 424, "ligand's_intrinsic_charge_e": -0.56}], "angles_degrees": {"F–Ge–H": [106], "H–Ge–H": [113]}, "centre's_charge_e": {"intrinsic": 0.86, "Bader": 1.73}, "dipole_moment_D": 2.23, "highest_filled_level_eV": -9.7, "orbital_gap_eV": 9.14, "zero_point_energy_kJ_per_mol": 66.5, "entropy_at_298_K_J_per_mol_K": 252, "strongest_harmonic_infrared_bands_[cm⁻¹,km/mol]": [[637, 71], [689, 110], [873, 166], [2171, 25], [2183, 243]], "atoms_Å": "Ge 0.000 0.000 0.000; H -0.686 -1.346 -0.203; H -0.951 1.178 -0.179; H 0.785 0.070 1.305; F 1.176 0.136 -1.274"}}, {"species": "GeH2", "name": "germylene", "formula": "H2Ge", "spin": "singlet", "spins_tried": ["singlet", "triplet"], "starts_relaxed": {"by the learned potential": 18, "by DFT, until clearly higher": 6}, "in_PBE0-D3(BJ)": {"bonds_to_the_centre": [{"ligand": "H", "count": 2, "distances_Å": {"Ge–H": 1.589}, "bond_order": 0.99, "relaxed_force_constant_N_per_m": 214, "ligand's_intrinsic_charge_e": -0.1}], "angles_degrees": {"H–Ge–H": [91]}, "centre's_charge_e": {"intrinsic": 0.2, "Bader": 0.81}, "dipole_moment_D": 0.24, "highest_filled_level_eV": -6.96, "orbital_gap_eV": 3.93, "zero_point_energy_kJ_per_mol": 28.4, "entropy_at_298_K_J_per_mol_K": 220, "strongest_harmonic_infrared_bands_[cm⁻¹,km/mol]": [[932, 56], [1906, 318], [1917, 357]], "atoms_Å": "Ge 0.000 0.000 0.000; H 1.074 0.072 -1.170; H 0.936 -0.985 0.825"}}, {"species": "HF", "name": "hydrogen fluoride", "formula": "HF", "smiles": "F", "spin": "singlet"}], "run_times": ["search over shapes, conformers and spins, with the learned potential OrbMol-v2, 3 runs (2 to 5 atoms): 10 to 16 s each on 4 vCPUs (AMD EPYC).", "PBE0-D3(BJ) relaxations and vibrations, in the DFT code, 3 runs (2 to 5 atoms): 4 to 42 s each on 4 vCPUs (AMD EPYC).", "single points in four functionals, with PBE0's charges and bond orders, in the DFT code, 4 runs (2 to 5 atoms): 9 to 31 s each on 4 vCPUs (AMD EPYC).", "CCSD(T) in a triple-zeta basis, and MP2 in a quadruple-zeta one, in the DFT code, 4 runs (2 to 5 atoms): 3 to 18 s each on 4 vCPUs (AMD EPYC).", "search for the saddle point, with the learned potential OrbMol-v2 (5 atoms): 51 s on 4 vCPUs (AMD EPYC).", "PBE0-D3(BJ) saddle search and vibrations, in the DFT code (5 atoms): 65 s on 4 vCPUs (AMD EPYC)."]}